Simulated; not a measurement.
{"formula": "Cs3Sb2I9", "space_group": "P-3m1", "property": "relaxed structure and ground state", "method": {"name": "PBE", "program": "dft", "in_general": "The crystal is relaxed with density functional theory in a plane-wave PAW code, using PBE, a GGA functional, with spin. DFT starts from a learned potential's guess (PET-MAD or PET-OMat) where that lies near the starting structure, and from the starting structure too where the guess goes far. A few collinear magnetic orders are tried wherever a moment survives, and the relaxation keeps the starting symmetry unless such an order lowers it. All this is at 0 K, for perfectly ordered crystals, without zero-point energy, spin–orbit coupling, a Hubbard U or long-range dispersion forces.", "caveats": ["Spin–orbit coupling, which is left out, may narrow this gap. In our tests on 207 iodides, pooled over methods from PBE and r²SCAN to hybrids and G₀W₀, it took 0.2 eV off the gap in the median, and up to 0.5."]}, "structure": {"cell": {"a": 8.672, "c": 10.659}, "sites": [["Cs", "1a", 0, 0, 0], ["Cs", "2d", "1/3", "2/3", 0.3247], ["Sb", "2d", "1/3", "2/3", 0.8151], ["I", "3e", 0.5, 0, 0], ["I", "6i", 0.1704, 0.8296, 0.6668]], "relaxed_in": "PBE", "starting_structure": "a measured one from the Crystallography Open Database", "before_relaxation": {"space_group": "P-3m1", "cell": {"a": 8.435, "c": 10.39}, "sites": [["Cs", "1a", 0, 0, 0], ["Cs", "2d", "1/3", "2/3", 0.3257], ["Sb", "2d", "1/3", "2/3", 0.8096], ["I", "3e", 0.5, 0, 0], ["I", "6i", 0.1677, 0.8323, 0.6608]]}}, "values": {"volume_Å3_per_atom": 49.59, "density_g_per_cm3": 4.27, "formation_energy_eV_per_atom": -0.917, "band_gap_eV": 1.58, "least_direct_gap_eV": 1.59, "magnetic_order": "none"}, "measured": ["Measured at an unlisted temperature: a = 8.435 Å and c = 10.390 Å (Zhurnal Strukturnoi Khimii 40, 705, 1999; COD 1520793). The relaxed volume is 8.4% larger. In the measured cell, the relaxed fractional coordinates put every atom within 0.08 Å of its measured place."], "notes_on_the_results": {"notes": ["Relaxed Cs₃Sb₂I₉: space group P-3m1, 14 atoms in the primitive cell, 49.59 Å³ per atom, 4.27 g/cm³", "Neighbours: Cs1 has 12 I (6 at 4.34 and 6 at 4.38 Å) [CsI₁₂ cuboctahedron]. Cs2 has 12 I (3 at 4.27, 6 at 4.34 and 3 at 4.39 Å) [CsI₁₂ cuboctahedron]. Sb has 6 I (3 at 2.91 and 3 at 3.19 Å) [SbI₆ octahedron, angles 86 to 93°]. I1 has 2 Sb at 3.19 Å (180° apart) and 4 Cs (2 at 4.27 and 2 at 4.34 Å). I2 has 1 Sb at 2.91 Å and 4 Cs (2 at 4.34, 1 at 4.38 and 1 at 4.39 Å).", "Formation energy: −0.917 eV per atom, from bcc Cs (space group Im-3m), rhombohedral Sb (space group R-3m) and solid I₂ (space group Cmce).", "Magnetism: no moments survive from a start with parallel spins.", "Band gap (PBE): 1.58 eV, indirect, from a point near k = (0.13, 0, 0) to Γ. At their nearest, the two edges' k-points lie 0.11 Å⁻¹ apart. The least direct gap is 1.59 eV, at Γ. Spin–orbit coupling, which is left out, may narrow this gap. In our tests on 207 iodides, pooled over methods from PBE and r²SCAN to hybrids and G₀W₀, it took 0.2 eV off the gap in the median, and up to 0.5. Here k is in the reciprocal axes of the conventional cell."]}, "run_times": {"this_calculation": ["PBE single point (14 atoms, 18 k-points, spin-polarised): 73 s on 4 vCPUs (Intel Xeon).", "PBE relaxation (14 atoms, 18 k-points, 7 steps): 21 s on 4 vCPUs (AMD EPYC).", "PBE relaxation (14 atoms, 72 k-points, 2 steps): 8 s on 16 vCPUs (AMD EPYC).", "PBE single point with band energies, 2 runs (14 atoms, 18 k-points): 25 s (bands at 35 k-points) and 99 s (bands at 23 k-points) on 4 vCPUs.", "Together these used 17 vCPU-minutes."]}}